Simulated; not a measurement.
{"formula": "Fe3Zn4", "space_group": "P6_3/m", "property": "plasma frequency and Fermi velocity", "method": {"name": "r²SCAN", "program": "The DFT code and BoltzTraP2 26.3.1", "known_error": "In our tests on 28 metals, its plasma frequencies missed the measured ones by 13% in the median and were mostly too high, most of all in the magnets Fe and FeSn, at 1.7 and 2.6 times the measured."}, "notes": ["BoltzTraP2 interpolated the bands from 976 irreducible k-points. The sums over the Fermi surface are at 300 K, without spin–orbit coupling. The plasma frequency is Drude's, unscreened. All electrons are taken to have one mean free path λ, which isn't calculated. Correlations that make electrons heavier are left out.", "These are the figures of the magnetic order that is given, and can change much with that order.", "The remaining notes are on the crystal's structure and ground state.", "r²SCAN puts the magnetic metals Cr, Fe and Co too low in energy beside many of their compounds, so one that has been made can seem unstable, most of all where that element is among its competing phases.", "r²SCAN can give a metal moments that are too large, or that the real one lacks, and can choose the wrong order."], "structure": {"cell": {"a": 6.943, "c": 4.289}, "sites": [["Fe", "6h", 0.4849, 0.1018, 0.25], ["Zn", "2c", "1/3", "2/3", 0.25], ["Zn", "6h", 0.0519, 0.8063, 0.25]], "relaxed_in": "r²SCAN", "starting_structure": "a calculated one from the Open Quantum Materials Database"}, "values": {"plasma_frequency_eV": 5.27, "rms_fermi_velocity_1e5_m_per_s": 6.15, "resistivity_times_mean_free_path_1e-16_ohm_m2": 13.8, "lowest_plasma_frequency_eV": 4.48, "highest_plasma_frequency_eV": 6.57, "resistivity_times_mean_free_path_along_best_axis_1e-16_ohm_m2": 9.19, "resistivity_times_mean_free_path_along_worst_axis_1e-16_ohm_m2": 18.5, "spin_polarisation_of_current_percent": 81}, "ground_state": {"method": "r²SCAN", "program": "dft", "energy_above_hull_meV_per_atom": 33, "magnetic_order": "ferromagnetic"}, "notes_on_the_results": {"notes": ["The plasma frequency is 4.48 eV in the ab plane and 6.57 along c, with a root mean square of 5.27.", "The resistivity times λ is 18.5 × 10⁻¹⁶ Ω m² in the ab plane and 9.19 along c, with a harmonic mean of 13.8.", "The mean plasma frequency is 5.01 eV for the majority spin and 1.63 eV for the minority spin, which add in squares. In these sums the two spins have 0.14 and 0.22 states per eV and atom, with root-mean-square velocities of 9.25 and 2.45 × 10⁵ m/s. With one relaxation time, the current's spin polarisation is 81%, in favour of the majority spin."]}, "run_times": {"this_property": ["r²SCAN single point with band energies, 9 runs (14 atoms, 588 k-points, spin-polarised): from 20 s (bands at 54 k-points) to 46 s (bands at 320 k-points) on 16 vCPUs (AMD EPYC), summing to 5.2 min.", "BoltzTraP2, band interpolation and Boltzmann transport, 4 runs (14 atoms): from 20 s (14 bands, 54 irreducible k-points) to 27 s (15 bands, 976 irreducible k-points) on 4 vCPUs (AMD EPYC), summing to 93 s.", "Together these used 89 vCPU-minutes."]}}